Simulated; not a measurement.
{"material": "amorphous Hf₂Si₂O₅N₂", "defect": "Pt in place of Si", "method": "These results are calculated by density functional theory, in the hybrid HSE06 unless a key names another functional. The film is modelled by 6 periodic cells, with no surface, which were chosen from 12 for a low energy, a wide gap and few dangling bonds. First the learned potential PET-MAD-S 1.6 quenched them from the melt at about 70 K/ps, with springs to keep hot anions from pairing. r²SCAN then aged each by keeping whichever of over 100 local disturbances lowered it, and r²SCAN+rVV10 relaxed it to zero stress. Plain r²SCAN then relaxed its atoms once more. Each site is a random Si atom of a cell. The film only relaxes about the defect, and isn't melted or annealed with it, so an impurity that was there during growth may be bonded otherwise. Our plane-wave PAW DFT code relaxed each charge at fixed volume and spin, first in r²SCAN (500 eV) from distorted starts and from the neighbouring charges' structures, and then in HSE06 (450 eV) from the best of those, at Γ. Spin–orbit coupling and zero-point motion are left out. Charged cells have Kumagai and Oba's correction, and vertical levels that of Gake et al., both in our own code, with the film's dielectric constants from perturbation theory in r²SCAN, at Γ in one to three of its cells.", "known_error": "In our tests, mostly on vacancies, H and main-group guests in oxides and nitrides, a site's thermodynamic level in HSE06 moved by 0.05 eV in VASP at the same structures (root mean square), by 0.2 in a cell four times as large, and by 0.2 with 60% more starts, which moved a mean of six sites by 0.1. Most hardly moved, and a few by 1 eV or more. Those starts moved HSE06's vertical levels by 0.4 eV, and formation energies in both HSE06 and r²SCAN by 0.2, apart from two sites in Si₃N₄. Where we compared them, HSE06's gaps of such cells lay from about 1.5 eV under measured ones (SiO₂ and AlN) to about 1 over (Nb₂O₅), so whether a level near an edge is in a real film's gap isn't settled.", "check_against_measurements": "We found no measured level of an identified defect in an amorphous nitride. In HSE06, eleven vertical levels in amorphous oxides were 0.9 eV from measured absorption, photoemission and detrapping energies (root mean square), which misses our bar of 0.6, though an absorption also has the attraction that these leave out. The error in a change was 1.2 eV, against 2.1 for predicting none. HSE06's thermodynamic levels in two silicate glasses failed against redox potentials in melts: under 80% of pairs were in order, and changes were worse than predicting none. A melt compensates each charge and these cells don't, and the errors follow the defect's charge, by about 1 eV for each unit.", "definitions": "A level is the Fermi level at which two relaxed charges are equal in energy, whatever barrier lies between them. A vertical level keeps the atoms of its first charge, and has no attraction between electron and hole. Each method's edges are its own highest filled and lowest empty levels of the same cell with nothing added. They can be tail states, and they and the film's own traps can lie on the miscoordinated atoms that a fast quench leaves. U is the level at which a charge gains an electron less that at which it loses one. It is given only at sites where every carrier is on or beside the defect, and the spin on the Pt changes in both steps with no bond between anions made or broken, so its mean needn't be the difference of the mean levels. A carrier counts as spread if under about half of it lies in a sphere of 15 atoms' volume. So small a cell can't hold a shallow, hydrogen-like state. A state with no unpaired electron is spin-restricted. Each method has its own state of each charge, which is the lowest that it found, except that one with a spread carrier has to be 0.7 eV lower to count, and one with a carrier trapped elsewhere 0.5 eV. Charges that weren't tried can be lower, as the film itself can trap further carriers. A bond is any contact within 0.45 Å of the covalent radii's sum that no third atom bridges at over 80°. Formation energies have the Fermi level at the method's own valence edge, and exchange atoms with fcc Pt and Si. They leave out what the glass itself gained, where undoing the defect shows a gain. If the Pt held all the change, its formal valence would be the charge plus 4. An atom's spin or share is that in its Voronoi cell.", "charges_tried": ["+1", "0", "−1", "−2", "−3"], "charges_left_out_as_too_large_for_the_cell": ["−4"], "site": "2 of 6", "place_angstrom": [4.51, 7.39, 4.28], "bonds_of_the_Si_that_was_there_in_r2scan": "O at 1.59, O at 1.61, O at 1.69, N at 1.70 Å", "the_host_cells_atoms_by_number_of_bonds_in_r2scan": {"Hf": {"5": 5, "6": 8, "7": 7}, "N": {"3": 13, "4": 7}, "O": {"2": 19, "3": 27, "4": 4}, "Si": {"4": 20}}, "structure_before_relaxing_made_from_the_r2scan_host": {"lattice_angstrom": [[11.455, 0.449, -0.121], [0.453, 11.034, -0.232], [-0.119, -0.224, 11.105]], "positions_angstrom": {"Hf1": [3.42, 9.98, 8.93], "Hf2": [8.61, 2.33, 2.65], "Hf3": [7.91, 3.06, 6.14], "Hf4": [0.25, 1.92, 4.17], "Hf5": [-0.2, 7.0, 1.95], "Hf6": [10.84, 3.93, 0.81], "Hf7": [9.55, 0.52, 7.88], "Hf8": [0.76, 9.98, 2.59], "Hf9": [3.11, 8.39, 0.63], "Hf10": [9.37, 10.28, 3.95], "Hf11": [5.69, 11.09, 10.83], "Hf12": [2.98, 0.39, 5.94], "Hf13": [1.41, 6.32, 4.52], "Hf14": [5.5, 1.24, 3.21], "Hf15": [6.29, 0.53, 7.94], "Hf16": [3.27, 5.1, 10.76], "Hf17": [2.29, 0.94, 0.86], "Hf18": [9.76, 4.88, 4.41], "Hf19": [0.36, 7.86, 10.0], "Hf20": [6.05, 4.34, 3.21], "N21": [8.46, 10.96, 8.68], "N22": [3.08, 7.4, 5.21], "N23": [2.16, 9.98, 4.39], "N24": [2.19, 0.65, 9.81], "N25": [6.29, 5.25, 1.44], "N26": [8.78, 5.88, 8.66], "N27": [7.44, 10.06, -0.13], "N28": [10.71, 1.06, 9.57], "N29": [4.09, 0.1, 4.29], "N30": [2.78, 10.25, 1.85], "N31": [2.93, 9.82, 6.92], "N32": [2.13, 4.4, 4.07], "N33": [8.01, 3.86, 4.06], "N34": [10.63, 3.36, 5.56], "N35": [4.58, 7.02, 0.16], "N36": [9.26, 3.08, 7.87], "N37": [-0.98, 0.41, 3.71], "N38": [7.49, 3.8, 10.07], "N39": [7.73, 6.61, -0.03], "N40": [6.3, 3.1, 7.65], "O41": [0.54, 2.04, 8.01], "O42": [11.2, 4.92, 7.79], "O43": [0.82, 2.33, 11.0], "O44": [6.53, 8.11, 1.75], "O45": [3.91, 3.89, 6.26], "O46": [6.66, 2.59, 2.12], "O47": [4.42, 1.39, 6.95], "O48": [11.1, 9.52, 8.19], "O49": [9.49, 1.88, 0.83], "O50": [5.96, 2.63, 5.14], "O51": [1.79, 2.24, 2.57], "O52": [4.78, 4.09, 9.86], "O53": [4.21, 9.72, 10.9], "O54": [8.69, 5.34, 6.08], "O55": [2.98, 4.32, 1.33], "O56": [10.85, 6.48, 3.82], "O57": [11.58, 5.56, 1.39], "O58": [7.63, 0.85, 3.7], "O59": [8.05, 1.13, 6.52], "O60": [10.55, 3.53, 2.95], "O61": [0.82, 8.05, 5.99], "O62": [8.17, 8.98, 4.8], "O63": [8.71, 8.35, 9.28], "O64": [10.08, 4.25, 10.18], "O65": [1.64, 4.99, 6.46], "O66": [6.53, 10.06, 6.5], "O67": [4.14, 8.42, 3.0], "O68": [2.09, 8.86, 9.95], "O69": [10.26, 7.17, 10.86], "O70": [8.84, 4.33, 1.4], "O71": [5.84, 1.65, 9.82], "O72": [10.96, 9.1, 3.27], "O73": [1.96, 2.2, 5.59], "O74": [1.64, 7.04, 2.75], "O75": [5.02, 5.92, 3.86], "O76": [0.81, 6.73, 8.41], "O77": [0.7, 11.24, 0.86], "O78": [10.0, 7.54, 6.67], "O79": [10.16, 10.33, -0.39], "O80": [4.31, 3.11, 3.25], "O81": [2.22, 4.58, 9.08], "O82": [7.4, 7.52, 6.89], "O83": [6.23, 10.66, 1.88], "O84": [4.2, 1.37, 1.28], "O85": [5.68, 8.14, 5.05], "O86": [5.38, 10.52, 8.83], "O87": [10.32, 10.22, 5.98], "O88": [8.74, 9.53, 2.18], "O89": [1.95, 6.81, -0.15], "O90": [0.68, 8.61, 1.0], "Si91": [2.3, 8.82, 5.71], "Si92": [6.16, 6.86, 0.78], "Si93": [6.97, 8.68, 5.82], "Si94": [10.39, 0.79, 0.0], "Si95": [8.6, 9.83, 9.92], "Si96": [8.82, 6.91, 10.03], "Si97": [7.32, 9.5, 1.47], "Si98": [8.88, 4.2, 9.13], "Si99": [0.72, 1.46, 9.56], "Si100": [10.81, 3.46, 7.26], "Si101": [5.08, 2.83, 6.51], "Si102": [8.71, 6.62, 7.13], "Si103": [3.57, 9.97, 3.29], "Si104": [2.44, 3.81, 5.62], "Si105": [7.65, 4.93, 0.45], "Si106": [1.17, 5.21, 8.08], "Si107": [10.91, 8.87, 6.72], "Si108": [6.04, 3.24, 9.4], "Si109": [2.82, 3.57, 2.73], "Pt110": [4.51, 7.39, 4.28]}}, "gap_in_hse06_ev": 4.17, "gap_in_r2scan_ev": 3.25, "levels": [{"charges": "+1/0", "above_valence_edge_in_hse06_ev": 0.37, "below_conduction_edge_in_hse06_ev": 3.8, "above_valence_edge_in_r2scan_ev": 0.11, "notes_on_hse06": ["Here the spin changes on the atoms beside the Pt, and hardly on the Pt itself."]}, {"charges": "0/−1", "above_valence_edge_in_hse06_ev": 1.14, "below_conduction_edge_in_hse06_ev": 3.03, "above_valence_edge_in_r2scan_ev": 0.74}, {"charges": "−1/−2", "above_valence_edge_in_hse06_ev": 2.53, "below_conduction_edge_in_hse06_ev": 1.65, "above_valence_edge_in_r2scan_ev": 2.02}, {"charges": "−2/−3", "above_valence_edge_in_hse06_ev": 2.0, "below_conduction_edge_in_hse06_ev": 2.17, "above_valence_edge_in_r2scan_ev": 1.02}, {"charges": "−1/−3", "above_valence_edge_in_hse06_ev": 2.26, "below_conduction_edge_in_hse06_ev": 1.91, "above_valence_edge_in_r2scan_ev": 1.52}], "vertical_levels": [{"from_charge": "+1", "to_charge": "0", "above_valence_edge_in_hse06_ev": 1.26, "below_conduction_edge_in_hse06_ev": 2.92}, {"from_charge": "0", "to_charge": "+1", "above_valence_edge_in_hse06_ev": -0.27, "below_conduction_edge_in_hse06_ev": 4.45, "notes_on_hse06": ["Here it lies within the valence band."]}, {"from_charge": "0", "to_charge": "−1", "above_valence_edge_in_hse06_ev": 1.97, "below_conduction_edge_in_hse06_ev": 2.21}, {"from_charge": "−1", "to_charge": "0", "above_valence_edge_in_hse06_ev": 0.4, "below_conduction_edge_in_hse06_ev": 3.77}, {"from_charge": "−1", "to_charge": "−2", "above_valence_edge_in_hse06_ev": 3.25, "below_conduction_edge_in_hse06_ev": 0.92}, {"from_charge": "−2", "to_charge": "−1", "above_valence_edge_in_hse06_ev": 1.79, "below_conduction_edge_in_hse06_ev": 2.39}, {"from_charge": "−3", "to_charge": "−2", "above_valence_edge_in_hse06_ev": 0.92, "below_conduction_edge_in_hse06_ev": 3.25}], "u_by_charge_in_hse06_ev": {"−1": 1.39, "−2": -0.53}, "states_in_hse06": [{"charge": "+1", "unpaired_electrons": 1, "carriers": "on or beside the defect", "lowest_of_the_charges_tried_at_fermi_levels": "below 0.37 eV", "formation_energy_in_r2scan_ev": 7.21, "correction_included_in_hse06_ev": 0.25, "bonds_of_the_added_Pt": "O at 1.83, N at 1.85, O at 1.88, O at 1.97 Å", "atoms_with_most_spin": [{"atom": "Pt110", "spin": 0.69}, {"atom": "O75", "spin": 0.49, "from_the_added_atom_angstrom": 1.8, "bonds": "Pt at 1.83, Hf at 2.03 Å"}, {"atom": "N22", "spin": -0.37, "from_the_added_atom_angstrom": 1.9, "bonds": "Si at 1.81, Si at 1.82, Pt at 1.85 Å"}, {"atom": "O85", "spin": 0.13, "from_the_added_atom_angstrom": 1.9, "bonds": "Si at 1.63, Pt at 1.88 Å"}], "other_minima": [{"uncorrected_energy_over_this_in_hse06_ev": 0.09, "unpaired_electrons": 3, "carriers": "some trapped elsewhere in the film"}, {"uncorrected_energy_over_this_in_hse06_ev": 0.11, "unpaired_electrons": 3}], "unpaired_electrons_tried_in_either_method": [1, 3, 5], "starts": {"HSE06": 6, "r²SCAN": 24}, "largest_force_ev_per_angstrom": 0.015, "relaxed_positions_of_atoms_that_moved_over_0.15_angstrom": {"Hf2": [8.71, 2.18, 2.66], "Hf3": [8.08, 3.07, 6.08], "Hf4": [0.2, 1.72, 4.25], "Hf5": [-1.45, 7.3, 1.99], "Hf6": [10.85, 4.11, 0.86], "Hf7": [9.49, 0.59, 8.03], "Hf8": [0.56, 9.7, 2.66], "Hf9": [3.59, 8.32, 0.6], "Hf10": [9.24, 10.51, 4.42], "Hf11": [5.56, 11.42, 10.64], "Hf12": [2.87, 0.9, 6.13], "Hf13": [1.77, 6.25, 2.44], "Hf16": [3.32, 4.96, 10.62], "Hf17": [2.27, 0.72, 1.01], "Hf18": [9.75, 4.88, 4.24], "Hf19": [0.41, 7.71, 10.23], "Hf20": [6.2, 4.18, 3.04], "N21": [8.35, 11.04, 8.74], "N22": [3.32, 8.77, 4.54], "N23": [1.75, 10.72, 4.55], "N24": [2.17, 0.65, 9.97], "N25": [6.17, 5.18, 1.24], "N27": [7.21, 10.48, 0.06], "N29": [3.88, 0.44, 4.44], "N30": [2.79, 10.01, 2.04], "N31": [2.85, 10.21, 6.95], "N32": [2.21, 4.64, 3.84], "N33": [8.12, 3.74, 3.99], "N34": [10.53, 3.1, 5.59], "N35": [4.61, 6.86, -0.48], "N37": [-1.21, 0.39, 3.69], "N40": [6.43, 3.33, 7.48], "O42": [11.29, 4.88, 7.59], "O43": [0.74, 2.32, 11.13], "O44": [5.85, 8.19, 1.18], "O45": [4.06, 4.1, 5.95], "O46": [6.72, 2.44, 2.06], "O47": [4.51, 1.68, 6.96], "O48": [11.05, 9.32, 8.49], "O49": [9.69, 2.06, 0.85], "O50": [6.06, 2.65, 5.04], "O51": [1.9, 2.14, 2.63], "O52": [4.79, 4.01, 9.71], "O53": [4.18, 9.91, 10.93], "O56": [9.56, 6.56, 3.37], "O57": [11.46, 5.9, 1.6], "O61": [0.98, 8.34, 6.24], "O62": [7.89, 9.07, 4.66], "O63": [8.27, 8.51, 9.49], "O65": [1.87, 5.25, 6.52], "O67": [3.64, 7.15, 2.37], "O68": [2.16, 8.74, 10.1], "O69": [10.06, 7.2, 10.75], "O71": [5.88, 1.76, 9.59], "O72": [10.32, 9.26, 3.28], "O73": [1.92, 2.63, 5.59], "O74": [1.28, 7.85, 3.43], "O75": [5.58, 5.96, 3.8], "O76": [0.86, 6.62, 8.65], "O77": [0.7, 11.03, 0.93], "O78": [10.24, 7.46, 6.64], "O79": [9.89, 10.52, -0.19], "O82": [7.7, 7.63, 6.86], "O83": [6.12, 10.3, 2.46], "O85": [5.55, 7.74, 5.66], "O86": [5.24, 10.63, 8.75], "O87": [10.29, 10.18, 6.27], "O88": [8.32, 8.73, 1.7], "O89": [2.07, 6.77, 0.33], "O90": [0.18, 8.39, 1.17], "Si91": [2.07, 9.39, 5.7], "Si92": [6.03, 6.72, 0.41], "Si95": [8.38, 10.01, 10.08], "Si96": [8.66, 7.01, 9.92], "Si97": [6.93, 9.43, 1.4], "Si101": [5.19, 3.06, 6.36], "Si102": [8.9, 6.58, 7.03], "Si103": [3.25, 10.33, 3.6], "Si104": [2.49, 4.21, 5.46], "Si107": [11.03, 8.83, 6.94], "Si108": [6.14, 3.34, 9.2], "Pt110": [4.54, 7.44, 4.1]}}, {"charge": "0", "unpaired_electrons": 2, "carriers": "on or beside the defect", "lowest_of_the_charges_tried_at_fermi_levels": "above 0.37 eV and below 1.14 eV", "formation_energy_in_r2scan_ev": 7.32, "bonds_of_the_added_Pt": "O at 1.86, N at 1.87, O at 1.91, O at 2.00 Å", "atoms_with_most_spin": [{"atom": "Pt110", "spin": 0.83}, {"atom": "N22", "spin": 0.51, "from_the_added_atom_angstrom": 1.9, "bonds": "Si at 1.77, Si at 1.78, Pt at 1.87 Å"}, {"atom": "O75", "spin": 0.37, "from_the_added_atom_angstrom": 1.9, "bonds": "Pt at 1.86, Hf at 1.97 Å"}], "unpaired_electrons_tried_in_either_method": [0, 2, 4], "starts": {"HSE06": 1, "r²SCAN": 16}, "largest_force_ev_per_angstrom": 0.036, "relaxed_positions_of_atoms_that_moved_over_0.15_angstrom": {"Hf2": [8.71, 2.22, 2.67], "Hf3": [8.08, 3.05, 6.08], "Hf4": [0.21, 1.74, 4.25], "Hf5": [-1.26, 7.31, 2.06], "Hf6": [10.82, 4.1, 0.85], "Hf7": [9.5, 0.56, 8.05], "Hf8": [0.54, 9.75, 2.63], "Hf9": [3.57, 8.3, 0.62], "Hf10": [9.23, 10.54, 4.46], "Hf11": [5.59, 11.37, 10.68], "Hf12": [2.88, 0.88, 6.12], "Hf13": [1.79, 6.14, 2.4], "Hf16": [3.34, 4.96, 10.61], "Hf17": [2.31, 0.68, 1.04], "Hf19": [0.42, 7.7, 10.22], "Hf20": [6.19, 4.22, 3.04], "N21": [8.34, 11.02, 8.74], "N22": [3.31, 8.77, 4.6], "N23": [1.75, 10.72, 4.56], "N24": [2.18, 0.65, 10.0], "N25": [6.14, 5.16, 1.21], "N27": [7.22, 10.41, 0.08], "N29": [3.88, 0.42, 4.43], "N30": [2.76, 9.98, 2.07], "N31": [2.81, 10.25, 6.99], "N32": [2.23, 4.58, 3.83], "N33": [8.12, 3.76, 4.01], "N34": [10.54, 3.12, 5.6], "N35": [4.61, 6.87, -0.48], "N37": [-1.2, 0.44, 3.68], "N40": [6.44, 3.29, 7.49], "O42": [11.31, 4.89, 7.59], "O44": [5.87, 8.17, 1.22], "O45": [4.06, 4.07, 5.97], "O46": [6.73, 2.42, 2.06], "O47": [4.5, 1.65, 6.99], "O48": [11.06, 9.35, 8.48], "O49": [9.71, 2.11, 0.85], "O51": [1.92, 2.11, 2.63], "O52": [4.79, 4.01, 9.68], "O53": [4.16, 9.92, 10.97], "O56": [9.66, 6.57, 3.43], "O57": [11.47, 5.87, 1.53], "O61": [1.0, 8.34, 6.22], "O62": [7.91, 9.09, 4.69], "O63": [8.37, 8.5, 9.51], "O65": [1.88, 5.25, 6.48], "O67": [3.57, 7.15, 2.36], "O68": [2.18, 8.72, 10.09], "O69": [10.11, 7.15, 10.78], "O71": [5.87, 1.74, 9.62], "O72": [10.28, 9.37, 3.25], "O73": [1.92, 2.62, 5.61], "O74": [0.88, 7.64, 3.16], "O75": [5.53, 5.89, 3.82], "O76": [0.87, 6.66, 8.57], "O77": [0.71, 11.12, 0.96], "O78": [10.24, 7.46, 6.65], "O79": [9.86, 10.62, -0.15], "O82": [7.72, 7.68, 6.9], "O83": [6.23, 10.28, 2.49], "O84": [4.26, 1.26, 1.41], "O85": [5.59, 7.69, 5.66], "O86": [5.25, 10.6, 8.78], "O87": [10.32, 10.18, 6.27], "O88": [8.4, 8.62, 1.68], "O89": [2.05, 6.75, 0.3], "O90": [0.15, 8.6, 1.02], "Si91": [2.1, 9.4, 5.73], "Si92": [6.03, 6.72, 0.41], "Si95": [8.39, 10.01, 10.1], "Si96": [8.7, 6.99, 9.96], "Si97": [7.02, 9.36, 1.43], "Si101": [5.2, 3.02, 6.37], "Si102": [8.89, 6.6, 7.04], "Si103": [3.26, 10.27, 3.64], "Si104": [2.51, 4.19, 5.45], "Si107": [11.05, 8.82, 6.94], "Si108": [6.14, 3.31, 9.21], "Pt110": [4.5, 7.42, 4.11]}}, {"charge": "−1", "unpaired_electrons": 1, "carriers": "on or beside the defect", "lowest_of_the_charges_tried_at_fermi_levels": "above 1.14 eV and below 2.26 eV", "formation_energy_in_r2scan_ev": 8.06, "correction_included_in_hse06_ev": 0.03, "bonds_of_the_added_Pt": "N at 1.89, O at 1.90, O at 1.95, O at 2.03 Å", "atoms_with_most_spin": [{"atom": "Pt110", "spin": 0.48}, {"atom": "N22", "spin": 0.27, "from_the_added_atom_angstrom": 1.9, "bonds": "Si at 1.73, Si at 1.73, Pt at 1.89 Å"}], "unpaired_electrons_tried_in_either_method": [1, 3], "starts": {"HSE06": 1, "r²SCAN": 24}, "largest_force_ev_per_angstrom": 0.031, "relaxed_positions_of_atoms_that_moved_over_0.15_angstrom": {"Hf3": [8.08, 3.04, 6.07], "Hf4": [0.21, 1.73, 4.24], "Hf5": [-1.23, 7.3, 2.07], "Hf6": [10.82, 4.1, 0.84], "Hf7": [9.5, 0.55, 8.05], "Hf8": [0.54, 9.76, 2.63], "Hf9": [3.57, 8.31, 0.64], "Hf10": [9.22, 10.53, 4.46], "Hf11": [5.6, 11.37, 10.69], "Hf12": [2.86, 0.87, 6.09], "Hf13": [1.82, 6.13, 2.41], "Hf16": [3.36, 4.96, 10.61], "Hf17": [2.31, 0.68, 1.04], "Hf19": [0.43, 7.7, 10.23], "Hf20": [6.18, 4.27, 3.04], "N22": [3.27, 8.8, 4.57], "N23": [1.73, 10.75, 4.56], "N24": [2.17, 0.65, 10.0], "N25": [6.11, 5.13, 1.14], "N27": [7.22, 10.37, 0.05], "N29": [3.88, 0.43, 4.4], "N30": [2.75, 9.99, 2.05], "N31": [2.8, 10.25, 7.0], "N32": [2.23, 4.56, 3.84], "N33": [8.12, 3.74, 4.0], "N34": [10.54, 3.11, 5.59], "N35": [4.6, 6.89, -0.49], "N37": [-1.21, 0.43, 3.66], "N40": [6.44, 3.26, 7.49], "O42": [11.31, 4.88, 7.58], "O44": [5.88, 8.16, 1.22], "O45": [4.06, 4.06, 5.98], "O46": [6.74, 2.37, 2.01], "O47": [4.49, 1.64, 6.98], "O48": [11.05, 9.35, 8.48], "O49": [9.7, 2.12, 0.84], "O51": [1.92, 2.11, 2.62], "O52": [4.78, 4.01, 9.63], "O53": [4.16, 9.92, 10.98], "O56": [9.65, 6.56, 3.42], "O57": [11.48, 5.87, 1.53], "O60": [10.7, 3.54, 2.93], "O61": [0.99, 8.34, 6.22], "O62": [7.89, 9.08, 4.69], "O63": [8.39, 8.5, 9.49], "O65": [1.88, 5.25, 6.49], "O67": [3.56, 7.15, 2.36], "O68": [2.18, 8.73, 10.09], "O69": [10.12, 7.15, 10.78], "O71": [5.87, 1.74, 9.63], "O72": [10.28, 9.37, 3.26], "O73": [1.91, 2.62, 5.62], "O74": [0.83, 7.61, 3.13], "O75": [5.6, 5.85, 3.82], "O76": [0.86, 6.66, 8.57], "O78": [10.24, 7.46, 6.65], "O79": [9.85, 10.63, -0.16], "O80": [4.43, 3.12, 3.15], "O82": [7.71, 7.66, 6.89], "O83": [6.25, 10.31, 2.45], "O85": [5.55, 7.7, 5.69], "O86": [5.25, 10.6, 8.79], "O87": [10.31, 10.17, 6.27], "O88": [8.42, 8.62, 1.68], "O89": [2.05, 6.76, 0.3], "O90": [0.14, 8.62, 1.01], "Si91": [2.11, 9.38, 5.71], "Si92": [6.03, 6.72, 0.41], "Si95": [8.4, 10.0, 10.09], "Si96": [8.71, 6.99, 9.96], "Si97": [7.03, 9.35, 1.42], "Si101": [5.19, 3.0, 6.36], "Si102": [8.89, 6.6, 7.04], "Si103": [3.26, 10.26, 3.63], "Si104": [2.51, 4.18, 5.46], "Si107": [11.05, 8.82, 6.95], "Si108": [6.13, 3.3, 9.2], "Si109": [2.9, 3.45, 2.72]}}, {"charge": "−2", "unpaired_electrons": 0, "carriers": "on or beside the defect", "formation_energy_in_r2scan_ev": 10.08, "correction_included_in_hse06_ev": 0.36, "bonds_of_the_added_Pt": "O at 1.94, N at 1.96, O at 1.98, O at 2.05 Å", "other_minima": [{"uncorrected_energy_over_this_in_hse06_ev": 0.7, "unpaired_electrons": 0}], "unpaired_electrons_tried_in_either_method": [0, 2], "starts": {"HSE06": 2, "r²SCAN": 24}, "largest_force_ev_per_angstrom": 0.041, "relaxed_positions_of_atoms_that_moved_over_0.15_angstrom": {"Hf2": [8.69, 2.19, 2.66], "Hf3": [8.09, 3.04, 6.07], "Hf4": [0.22, 1.72, 4.24], "Hf5": [-1.21, 7.3, 2.08], "Hf6": [10.81, 4.12, 0.85], "Hf7": [9.51, 0.55, 8.05], "Hf8": [0.56, 9.76, 2.66], "Hf9": [3.57, 8.32, 0.62], "Hf10": [9.2, 10.51, 4.47], "Hf11": [5.6, 11.37, 10.7], "Hf12": [2.86, 0.85, 6.06], "Hf13": [1.85, 6.14, 2.43], "Hf16": [3.36, 4.98, 10.61], "Hf17": [2.32, 0.68, 1.06], "Hf19": [0.44, 7.71, 10.24], "Hf20": [6.2, 4.28, 3.04], "N21": [8.35, 11.04, 8.74], "N22": [3.18, 8.79, 4.55], "N23": [1.73, 10.81, 4.56], "N24": [2.17, 0.67, 10.02], "N25": [6.1, 5.14, 1.13], "N27": [7.22, 10.36, 0.03], "N29": [3.89, 0.41, 4.38], "N30": [2.76, 10.0, 2.04], "N31": [2.75, 10.28, 7.01], "N32": [2.23, 4.56, 3.84], "N33": [8.15, 3.72, 4.01], "N34": [10.55, 3.12, 5.6], "N35": [4.61, 6.9, -0.51], "N37": [-1.21, 0.43, 3.67], "N40": [6.44, 3.25, 7.49], "O42": [11.31, 4.89, 7.59], "O43": [0.72, 2.42, 11.09], "O44": [5.88, 8.16, 1.21], "O45": [4.07, 4.07, 5.99], "O46": [6.76, 2.34, 2.0], "O47": [4.49, 1.64, 6.97], "O48": [11.04, 9.37, 8.49], "O49": [9.69, 2.13, 0.84], "O50": [6.08, 2.59, 5.06], "O51": [1.92, 2.11, 2.62], "O52": [4.77, 4.02, 9.62], "O53": [4.17, 9.93, 10.97], "O56": [9.66, 6.55, 3.41], "O57": [11.5, 5.87, 1.52], "O60": [10.71, 3.54, 2.93], "O61": [0.97, 8.37, 6.23], "O62": [7.87, 9.07, 4.68], "O63": [8.41, 8.5, 9.48], "O65": [1.88, 5.25, 6.49], "O67": [3.56, 7.14, 2.29], "O68": [2.18, 8.74, 10.07], "O69": [10.12, 7.15, 10.78], "O71": [5.87, 1.75, 9.64], "O72": [10.27, 9.38, 3.27], "O73": [1.93, 2.62, 5.63], "O74": [0.78, 7.59, 3.11], "O75": [5.66, 5.82, 3.84], "O76": [0.85, 6.68, 8.55], "O77": [0.7, 11.15, 0.98], "O78": [10.23, 7.47, 6.65], "O79": [9.85, 10.64, -0.15], "O80": [4.44, 3.13, 3.15], "O82": [7.69, 7.65, 6.87], "O83": [6.26, 10.32, 2.42], "O85": [5.48, 7.77, 5.71], "O86": [5.25, 10.62, 8.78], "O87": [10.28, 10.16, 6.28], "O88": [8.43, 8.62, 1.67], "O89": [2.04, 6.76, 0.27], "O90": [0.16, 8.64, 1.01], "Si91": [2.12, 9.38, 5.7], "Si92": [6.02, 6.72, 0.4], "Si93": [6.83, 8.58, 5.85], "Si95": [8.41, 10.0, 10.08], "Si96": [8.72, 6.99, 9.95], "Si97": [7.04, 9.34, 1.41], "Si101": [5.19, 3.01, 6.36], "Si102": [8.88, 6.6, 7.03], "Si103": [3.27, 10.21, 3.64], "Si104": [2.52, 4.19, 5.46], "Si107": [11.04, 8.83, 6.96], "Si108": [6.13, 3.31, 9.2], "Si109": [2.91, 3.45, 2.72], "Pt110": [4.45, 7.37, 4.12]}}, {"charge": "−3", "unpaired_electrons": 1, "carriers": "on or beside the defect", "lowest_of_the_charges_tried_at_fermi_levels": "above 2.26 eV", "formation_energy_in_r2scan_ev": 11.1, "correction_included_in_hse06_ev": 0.69, "bonds_of_the_added_Pt": "N at 1.93, O at 1.96, Si at 2.35 Å", "atoms_with_most_spin": [{"atom": "N22", "spin": 0.41, "from_the_added_atom_angstrom": 1.9, "bonds": "Si at 1.79, Si at 1.79, Pt at 1.93 Å"}, {"atom": "Pt110", "spin": 0.39}], "unpaired_electrons_tried_in_either_method": [1, 3], "starts": {"HSE06": 1, "r²SCAN": 24}, "largest_force_ev_per_angstrom": 0.038, "relaxed_positions_of_atoms_that_moved_over_0.15_angstrom": {"Hf1": [3.34, 9.8, 8.97], "Hf3": [8.08, 3.01, 6.09], "Hf4": [0.21, 1.71, 4.2], "Hf5": [-1.21, 7.32, 2.12], "Hf6": [10.8, 4.13, 0.83], "Hf7": [9.54, 0.47, 8.08], "Hf8": [0.58, 9.78, 2.77], "Hf9": [3.54, 8.25, 0.74], "Hf10": [9.25, 10.6, 4.48], "Hf11": [5.57, 11.34, 10.69], "Hf12": [2.72, 0.86, 6.06], "Hf13": [1.83, 6.15, 2.43], "Hf15": [6.15, 0.39, 7.82], "Hf16": [3.34, 4.97, 10.61], "Hf17": [2.36, 0.52, 1.09], "Hf19": [0.41, 7.73, 10.29], "N22": [3.5, 8.84, 4.92], "N23": [1.77, 10.98, 4.32], "N24": [2.17, 0.6, 10.11], "N25": [6.13, 5.15, 1.26], "N27": [7.23, 10.39, 0.06], "N28": [10.78, 0.97, 9.68], "N29": [3.95, 0.35, 4.47], "N30": [2.82, 9.84, 2.16], "N31": [2.61, 10.47, 7.09], "N32": [2.23, 4.57, 3.84], "N33": [8.13, 3.74, 4.04], "N34": [10.53, 3.09, 5.62], "N35": [4.62, 6.85, -0.43], "N37": [-1.26, 0.44, 3.67], "N40": [6.41, 3.26, 7.5], "O42": [11.31, 4.88, 7.6], "O43": [0.65, 2.52, 10.97], "O44": [5.91, 8.16, 1.27], "O45": [4.03, 4.05, 6.01], "O46": [6.72, 2.43, 2.07], "O47": [4.47, 1.59, 6.96], "O48": [11.02, 9.41, 8.48], "O49": [9.7, 2.09, 0.84], "O51": [1.93, 2.12, 2.56], "O52": [4.74, 3.93, 9.7], "O53": [4.18, 9.87, 11.02], "O54": [8.82, 5.26, 6.07], "O56": [9.67, 6.55, 3.47], "O57": [11.46, 5.89, 1.52], "O59": [8.14, 1.01, 6.46], "O60": [10.7, 3.56, 2.91], "O61": [1.07, 8.27, 6.32], "O62": [7.9, 9.15, 4.68], "O63": [8.32, 8.47, 9.48], "O64": [9.99, 4.47, 10.22], "O65": [1.84, 5.3, 6.46], "O66": [6.32, 9.87, 6.49], "O67": [3.55, 7.09, 2.38], "O68": [2.09, 8.81, 10.3], "O69": [10.08, 7.2, 10.79], "O71": [5.86, 1.67, 9.59], "O72": [10.29, 9.37, 3.32], "O73": [1.86, 2.67, 5.64], "O74": [0.84, 7.59, 3.21], "O75": [5.86, 5.93, 4.09], "O76": [0.73, 6.68, 8.59], "O77": [0.72, 11.13, 1.03], "O79": [9.87, 10.59, -0.19], "O82": [7.45, 7.46, 6.64], "O83": [6.3, 10.32, 2.46], "O84": [4.27, 1.24, 1.44], "O85": [3.35, 8.15, 7.72], "O87": [10.38, 10.18, 6.25], "O88": [8.44, 8.64, 1.69], "O89": [2.01, 6.74, 0.28], "O90": [0.15, 8.61, 1.09], "Si91": [2.62, 8.86, 6.47], "Si92": [6.03, 6.71, 0.48], "Si93": [6.74, 8.55, 5.63], "Si95": [8.39, 9.98, 10.08], "Si96": [8.68, 6.98, 9.97], "Si97": [7.05, 9.36, 1.44], "Si99": [0.76, 1.45, 9.72], "Si101": [5.16, 2.97, 6.39], "Si103": [3.26, 10.19, 3.77], "Si104": [2.49, 4.2, 5.47], "Si107": [11.09, 8.82, 6.95], "Si108": [6.1, 3.25, 9.21], "Pt110": [4.91, 7.57, 4.54]}}]}